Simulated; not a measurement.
{"material": "amorphous Nb₀.₉Nd₀.₁O₂.₄ on 4H-SiC", "family": "amorphous insulators on GaN and silicon carbide", "design": {"channel": "4H-SiC", "host": "Nb", "guest": "Nd", "share": 0.1, "nitrogen": 0}, "what": "one cell of amorphous Nb₀.₉Nd₀.₁O₂.₄", "formula": "Nb27Nd3O72", "method": "Quenched from the melt with the learned potential PET-MAD, which also gave the vibrations, and relaxed with its cell in r²SCAN (our DFT code). The gap with vibrations is from one snapshot, so its difference from the gap at rest is noisy. A gap is at Γ. It passes over one filled level for every 20 anions, and up to as many empty ones that are spread over fewer than ten atoms. The number of empty levels that are passed over is 0 in r²SCAN, 0 in HSE06, and in dielectric-dependent PBE0 0 at rest and 1 in the snapshot. So those four gaps may not all end on the same level. With no empty level passed over in each, and the same filled ones, the gaps would be 3.40, 4.42, 5.11 and 4.77 eV. Our DFT code is version 0.2.0, and VASP is version 6.6.1, in our patched build r10. PET-MAD gives forces in two ways, as the gradient of its energy and by a quicker direct prediction, which needn't agree with it. This cell was quenched with the gradient, and the glasses in the method's own check against measurements with the direct forces. The optical permittivity is from r²SCAN in VASP.", "check_against_measurements": {"summary": "Barriers for holes were compared with 18 photoemission values from three groups, mostly of simple oxides on GaN. A change of insulator within one group's values was 0.63 eV off, against 1.03 eV for predicting no change, but among the metal oxides alone it was hardly better than predicting no change. Barriers for electrons failed the same check (1.6 eV off, no better than no change), and oxynitrides, the interface's own dipole and the other properties are unchecked.", "properties": {"barrier for holes": {"bar": "missed, with an error in a change of 0.63 eV, where 0.5 was allowed and predicting no change gives 1.03", "least_change_taken_as_resolved": "0.65 eV"}}, "failed": {"barrier for electrons": "an error in a change of 1.63 eV, against a bar of 0.50 and 1.60 for predicting no change"}}, "known_limit": "Against 12 measured cases on GaN and SiC, ten of this method's conduction edges were within about 0.8 eV, as often high as low. MgO's was about 3 eV too low, and that of an oxide of Al and Ti 1.5 eV too high. So a change in the barrier for electrons between insulators was no better than predicting none. Where our DFT code holds a lanthanide's 4f shell in the core, it uses pslibrary's PAW files with an added f projector. That projector was set by agreement with VASP, so a repeat in VASP isn't wholly independent.", "caveats": ["The learned potential treated Nd as La. DFT has Nd with its 4f shell in the core, so the edges leave out any 4f levels.", "By our own rule, a cell is partly crystallised if its cations' strongest Bragg peak is over half a perfect crystal's. Glassy ones have 0.15 to 0.4 of it, and some lie between.", "The hybrid's gaps of these glasses can miss those of real films by about 2 eV either way. Silica's is 9.9 eV against a measured 8.9 (Afanas'ev and Stesmans, 2000), and MgO's barriers on GaN are 2.3 eV for holes and 0.1 for electrons, against a measured 1.2 and 2.8 (Supardan and colleagues, 2019)."], "quench_ps": 13.8, "partly_crystallised": false, "density_g_cm3": 4.147, "optical_permittivity_zz": 4.138, "gap_ev": {"r2scan": 3.402, "hse06": 4.421, "dielectric_dependent_pbe0": 5.109, "dielectric_dependent_pbe0_with_vibrations": 4.865}, "cations": {"Nb": {"anions_around": 5.37, "median_bond_angstrom": 1.949}, "Nd": {"anions_around": 7.0, "median_bond_angstrom": 2.416}}, "largest_force_left_ev_angstrom": 0.026, "structure_from_learned_potential": {"lattice_angstrom": [[11.882, 0.0, 0.0], [0.0, 11.882, 0.0], [0.0, 0.0, 11.882]], "sites_fractional": [["O", 0.1775, 0.0954, 0.4801], ["O", 0.0755, 0.5306, 0.4359], ["O", 0.4365, 0.2807, 0.1793], ["O", 0.436, 0.4888, 0.3083], ["Nb", 0.4285, 0.6536, 0.6094], ["Nd", 0.1493, 0.3878, 0.5442], ["O", 0.2639, 0.641, 0.3264], ["Nb", 0.9218, 0.1577, 0.6438], ["O", 0.2713, 0.1875, 0.279], ["O", 0.6104, 0.7944, 0.0305], ["Nb", 0.8232, 0.4323, 0.0038], ["O", 0.3361, 0.3244, 0.4571], ["O", 0.7113, 0.4498, 0.891], ["O", 0.218, 0.424, 0.2727], ["O", 0.8362, 0.6695, 0.4498], ["Nb", 0.1217, 0.5778, 0.2928], ["Nb", 0.4809, 0.7013, 0.0136], ["Nb", 0.1848, 0.6065, 0.9805], ["O", 0.7965, 0.8722, 0.153], ["Nb", 0.8793, 0.9829, 0.238], ["O", 0.1696, 0.861, 0.7177], ["O", 0.5763, 0.6267, 0.8882], ["O", 0.1535, 0.6263, 0.129], ["Nb", 0.3407, 0.3374, 0.3016], ["O", 0.0122, 0.4892, 0.6848], ["O", 0.7094, 0.4818, 0.3614], ["O", 0.1681, 0.7965, 0.9409], ["O", 0.4987, 0.1524, 0.5959], ["O", 0.1946, 0.4495, 0.9633], ["O", 0.7277, 0.9979, 0.9465], ["O", 0.6421, 0.2773, 0.345], ["O", 0.2061, 0.3981, 0.7339], ["O", 0.429, 0.7094, 0.1666], ["Nb", 0.1552, 0.9761, 0.6096], ["O", 0.8734, 0.5691, 0.0358], ["O", 0.5783, 0.6418, 0.6564], ["O", 0.0266, 0.0293, 0.3023], ["O", 0.9878, 0.0211, 0.6012], ["O", 0.8018, 0.2112, 0.5457], ["O", 0.1051, 0.8758, 0.4818], ["O", 0.065, 0.2158, 0.1724], ["Nb", 0.7375, 0.3401, 0.4709], ["Nb", 0.2853, 0.8279, 0.8348], ["Nb", 0.7167, 0.2696, 0.2071], ["O", 0.6279, 0.1773, 0.1249], ["O", 0.4353, 0.8274, 0.9203], ["O", 0.3602, 0.519, 0.5914], ["Nd", 0.4463, 0.3408, 0.6352], ["O", 0.3123, 0.981, 0.8399], ["Nb", 0.1341, 0.1375, 0.3395], ["Nb", 0.4246, 0.065, 0.6938], ["O", 0.8726, 0.2999, 0.1072], ["O", 0.6935, 0.4004, 0.1119], ["O", 0.9615, 0.0004, 0.0944], ["O", 0.0257, 0.2667, 0.6317], ["O", 0.1193, 0.2538, 0.8843], ["O", 0.3269, 0.6579, 0.9319], ["O", 0.9943, 0.7092, 0.5777], ["Nb", 0.9822, 0.7915, 0.4392], ["Nb", 0.9113, 0.5728, 0.599], ["O", 0.4732, 0.4483, 0.7994], ["O", 0.8004, 0.1107, 0.2383], ["O", 0.6251, 0.3771, 0.5639], ["Nb", 0.2233, 0.1368, 0.8654], ["O", 0.8482, 0.3095, 0.3219], ["O", 0.803, 0.6213, 0.6981], ["O", 0.1767, 0.9055, 0.1608], ["O", 0.323, 0.9783, 0.6063], ["Nb", 0.5947, 0.9407, 0.9281], ["O", 0.8734, 0.8914, 0.3773], ["O", 0.3555, 0.7431, 0.7149], ["O", 0.3251, 0.1728, 0.9896], ["O", 0.9742, 0.7784, 0.0569], ["O", 0.1554, 0.09, 0.7246], ["O", 0.0103, 0.4768, 0.2146], ["O", 0.7864, 0.7247, 0.9108], ["Nb", 0.5511, 0.4489, 0.9271], ["O", 0.1221, 0.0367, 0.9508], ["O", 0.5838, 0.6869, 0.3431], ["Nb", 0.0936, 0.4249, 0.8333], ["O", 0.5363, 0.0164, 0.7927], ["Nb", 0.985, 0.3267, 0.2439], ["O", 0.9413, 0.3764, 0.9072], ["O", 0.481, 0.5319, 0.041], ["O", 0.5033, 0.0321, 0.0259], ["O", 0.5301, 0.2883, 0.9503], ["O", 0.3516, 0.1908, 0.7615], ["Nb", 0.0884, 0.904, 0.0475], ["Nb", 0.6804, 0.6902, 0.7855], ["Nd", 0.9571, 0.165, 0.9729], ["Nb", 0.8245, 0.7398, 0.0627], ["O", 0.0756, 0.5876, 0.8668], ["Nb", 0.7282, 0.6282, 0.3405], ["O", 0.885, 0.1497, 0.7923], ["O", 0.4155, 0.7127, 0.4658], ["O", 0.6437, 0.8344, 0.7836], ["O", 0.8531, 0.4445, 0.5231], ["O", 0.0332, 0.7152, 0.3127], ["Nb", 0.4247, 0.6415, 0.3134], ["O", 0.0631, 0.276, 0.3839], ["Nb", 0.4713, 0.1879, 0.0543], ["O", 0.7734, 0.6549, 0.1937]]}, "structure_after_r2scan": {"lattice_angstrom": [[12.079, -0.085, -0.021], [-0.085, 11.909, -0.126], [-0.021, -0.126, 11.397]], "sites_fractional": [["O", 0.1938, 0.0657, 0.4403], ["O", 0.0553, 0.541, 0.4566], ["O", 0.437, 0.2879, 0.1883], ["O", 0.4216, 0.4957, 0.3084], ["Nb", 0.4324, 0.6583, 0.6152], ["Nd", 0.1441, 0.3842, 0.5285], ["O", 0.2538, 0.6433, 0.3422], ["Nb", 0.9294, 0.1538, 0.6308], ["O", 0.2597, 0.2089, 0.264], ["O", 0.5911, 0.8196, 0.04], ["Nb", 0.8344, 0.4293, 0.9998], ["O", 0.3367, 0.3166, 0.4706], ["O", 0.7237, 0.4693, 0.89], ["O", 0.2112, 0.431, 0.3176], ["O", 0.8312, 0.6592, 0.4468], ["Nb", 0.1151, 0.5754, 0.3045], ["Nb", 0.4795, 0.71, 0.0179], ["Nb", 0.19, 0.5962, 0.9858], ["O", 0.8087, 0.8552, 0.1499], ["Nb", 0.8655, 0.9844, 0.2402], ["O", 0.1692, 0.8663, 0.7122], ["O", 0.5867, 0.6382, 0.9008], ["O", 0.1453, 0.6141, 0.139], ["Nb", 0.3393, 0.3457, 0.3134], ["O", 0.0175, 0.4866, 0.6822], ["O", 0.7066, 0.4662, 0.3551], ["O", 0.1889, 0.8133, 0.9613], ["O", 0.4937, 0.1579, 0.5896], ["O", 0.1927, 0.4409, 0.9655], ["O", 0.7144, 0.0216, 0.9539], ["O", 0.6384, 0.2675, 0.3454], ["O", 0.2141, 0.3952, 0.7231], ["O", 0.4182, 0.7232, 0.176], ["Nb", 0.1628, 0.9725, 0.5905], ["O", 0.9053, 0.5565, 0.0469], ["O", 0.5829, 0.6588, 0.6601], ["O", 0.9903, 0.0579, 0.3081], ["O", 0.0025, 0.0231, 0.5812], ["O", 0.8024, 0.2047, 0.5442], ["O", 0.1033, 0.8629, 0.4677], ["O", 0.0607, 0.2061, 0.1512], ["Nb", 0.7319, 0.3321, 0.4764], ["Nb", 0.283, 0.8382, 0.8326], ["Nb", 0.7127, 0.2682, 0.202], ["O", 0.6172, 0.1809, 0.1181], ["O", 0.4314, 0.824, 0.9066], ["O", 0.3818, 0.519, 0.5833], ["Nd", 0.4433, 0.3429, 0.6498], ["O", 0.3141, 0.9912, 0.8358], ["Nb", 0.1447, 0.1084, 0.2991], ["Nb", 0.4237, 0.0641, 0.6848], ["O", 0.8652, 0.2913, 0.099], ["O", 0.6918, 0.3974, 0.0971], ["O", 0.9564, 0.9992, 0.088], ["O", 0.0271, 0.2706, 0.6341], ["O", 0.1157, 0.2509, 0.8741], ["O", 0.3316, 0.6461, 0.9509], ["O", 0.9768, 0.7224, 0.5883], ["Nb", 0.9703, 0.7891, 0.4395], ["Nb", 0.9163, 0.5704, 0.5954], ["O", 0.4899, 0.4603, 0.8098], ["O", 0.7757, 0.1006, 0.2282], ["O", 0.6219, 0.3672, 0.5748], ["Nb", 0.227, 0.1433, 0.8581], ["O", 0.8444, 0.2946, 0.3221], ["O", 0.81, 0.6175, 0.7033], ["O", 0.1667, 0.9749, 0.1858], ["O", 0.3293, 0.9694, 0.5922], ["Nb", 0.5915, 0.9491, 0.9272], ["O", 0.8644, 0.8907, 0.3824], ["O", 0.3367, 0.7261, 0.7201], ["O", 0.3128, 0.1819, 0.9942], ["O", 0.0027, 0.7861, 0.0629], ["O", 0.1719, 0.0955, 0.7016], ["O", 0.0145, 0.4547, 0.232], ["O", 0.7983, 0.7195, 0.9283], ["Nb", 0.5685, 0.4585, 0.9437], ["O", 0.1165, 0.0357, 0.939], ["O", 0.5772, 0.6689, 0.3503], ["Nb", 0.0979, 0.4188, 0.8212], ["O", 0.5354, 0.0019, 0.7724], ["Nb", 0.9852, 0.3044, 0.2516], ["O", 0.9425, 0.3702, 0.896], ["O", 0.4996, 0.5443, 0.0599], ["O", 0.4881, 0.0425, 0.0118], ["O", 0.5228, 0.298, 0.9499], ["O", 0.3575, 0.1954, 0.7647], ["Nb", 0.0918, 0.9234, 0.0538], ["Nb", 0.6894, 0.6917, 0.7886], ["Nd", 0.9576, 0.1643, 0.9668], ["Nb", 0.8578, 0.723, 0.0726], ["O", 0.0912, 0.5864, 0.86], ["Nb", 0.7203, 0.6142, 0.3385], ["O", 0.8905, 0.1331, 0.7813], ["O", 0.4137, 0.73, 0.4735], ["O", 0.6701, 0.8381, 0.795], ["O", 0.8439, 0.4419, 0.5282], ["O", 0.0154, 0.7055, 0.3069], ["Nb", 0.4149, 0.6498, 0.3211], ["O", 0.0707, 0.2559, 0.3797], ["Nb", 0.4642, 0.1972, 0.0535], ["O", 0.7666, 0.6419, 0.1877]]}, "run_times": ["r²SCAN and HSE06 on the channel's crystal in our DFT code (8 atoms): 8 s on 16 vCPUs (Intel Xeon).", "melt and quench of the insulator on the channel with PET-MAD, 10 runs (275 atoms): 1,355 to 1,868 s each on 16 vCPUs (AMD EPYC).", "r²SCAN relaxation of the stack in our DFT code, 10 runs (371 atoms): 282 to 1,020 s each on 16 vCPUs (AMD EPYC, Intel Xeon).", "melt, quench and vibrations of the glass with PET-MAD, on its energy's gradient, 6 runs (102 atoms): 2,807 to 4,243 s each on 4 vCPUs (AMD EPYC).", "r²SCAN relaxation of the glass in our DFT code, 6 runs (102 atoms): 261 to 881 s each on 16 vCPUs (AMD EPYC, Intel Xeon).", "levels of the glass in our DFT code, once with HSE06 and twice with dielectric-dependent PBE0, 6 runs (102 atoms): 268 to 531 s each on 16 vCPUs (AMD EPYC)."]}